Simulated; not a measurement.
{"formula": "CrFeAl4", "space_group": "P4/mmm", "property": "magnetic ground state among collinear orders", "method": {"name": "r²SCAN", "program": "dft", "known_error": "On metals of V to Ni other than oxides and halides in our tests, it told rightly whether a magnet has a net moment or is an antiferromagnet in 82 of 96, made strong magnets' net moments 14% too large on average, and gave moments to 13 of 22 that have no magnetic order. Its competing phases and elements may have used any of our builds. Put on one zero, their energies agreed within 0.13 meV per atom in nine of ten, but about one magnetic run in fifty ended in another state."}, "notes": ["The moments are spins alone, and a site's is that within a sphere whose radius is about 0.4 of its atom's shortest bond.", "A label such as Al2 counts that element's sites, in the structure's order.", "r²SCAN puts the magnetic metals Cr, Fe and Co too low in energy beside many of their compounds, so one that has been made can seem unstable, most of all where that element is among its competing phases.", "Plain r²SCAN's moments in the antiferromagnetic metals that we tested were about right where the measured ones are large, but 1 to 2 μB too high where those are about 2 μB or less. Plain r²SCAN also gives moments, small or large, to many metals that have no magnetic order."], "caution": "Some of these results are doubtful; see the notes after them.", "structure": {"cell": {"a": 3.021, "c": 8.771}, "sites": [["Cr", "1a", 0, 0, 0], ["Fe", "1d", 0.5, 0.5, 0.5], ["Al", "2g", 0, 0, 0.3523], ["Al", "2h", 0.5, 0.5, 0.165]], "relaxed_in": "r²SCAN", "starting_structure": "a calculated one from the Open Quantum Materials Database"}, "values": {"magnetic_order": "antiferromagnetic", "kind_of_order_is_decided_in_this_method": true, "net_moment_μB_per_formula_unit": 0.0, "site_moments_μB": {"Cr": [2.07, -2.07], "Fe": [1.0, -1.0], "Al2": [0.02, -0.02]}, "list_of_orders": [{"order": "the ground state's order (spins opposed in none of the Cr–Cr pairs at 3.00 Å, all of the Fe–Fe pairs at 3.00 Å and half of the Cr–Fe pairs at 4.88 Å)", "energy_meV_per_magnetic_atom": -8.4}, {"order": "parallel spins (0.2 μB on Fe)", "energy_meV_per_magnetic_atom": 0}, {"order": "another order (no moment on Fe)", "energy_meV_per_magnetic_atom": 2.8}, {"order": "Cr opposed to Fe (spins opposed in none of the Cr–Cr pairs at 3.00 Å, none of the Fe–Fe pairs at 3.00 Å and all of the Cr–Fe pairs at 4.88 Å) (1.6 μB on Fe)", "energy_meV_per_magnetic_atom": 63}, {"order": "spins opposed in all of the Cr–Cr pairs at 3.00 Å, all of the Fe–Fe pairs at 3.00 Å and half of the Cr–Fe pairs at 4.88 Å", "energy_meV_per_magnetic_atom": 114}]}, "ground_state": {"method": "r²SCAN", "program": "dft", "energy_above_hull_meV_per_atom": 45}, "notes_on_the_results": {"notes": ["By their coarse meshes of k-points, the list's energies can be several meV off.", "Spins are opposed in all of the Fe–Fe pairs at 3.02 Å and in none of the Cr–Cr pairs at 4.27 Å.", "This is the lowest state found from 14 collinear starts. The list's distances and energies, per Cr or Fe atom, are from rougher runs with fewer k-points, on the structure relaxed from parallel spins. With the two compared states relaxed and with the full k-points, this state lies 9.9 meV per Cr or Fe atom below parallel spins. The list leaves out further states, from +123 up."]}}